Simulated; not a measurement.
{"formula": "NiCO3", "space_group": "R-3c", "property": "relaxed structure and ground state", "method": {"name": "B3LYP", "program": "dft", "in_general": "The crystal is relaxed with density functional theory in a plane-wave PAW code, using B3LYP, a hybrid functional that was fitted to molecules, with a fifth of exact exchange, with spin. DFT starts from a learned potential's guess (PET-MAD or PET-OMat) where that lies near the starting structure, and from the starting structure too where the guess goes far. A few collinear magnetic orders are tried wherever a moment survives, and the relaxation keeps the starting symmetry unless such an order lowers it. All this is at 0 K, for perfectly ordered crystals, without zero-point energy, spin–orbit coupling, a Hubbard U or long-range dispersion forces. Here r²SCAN relaxes each crystal first and searches its magnetic orders. B3LYP then relaxes it again on a coarser k-mesh, and its energy is corrected to the usual mesh by the change that r²SCAN shows between the two. In HSE06, where we tested it, that leaves an error of about 2 meV per atom in an insulator, and up to 20 in a metal. Where both functionals give a crystal no moments and a gap of over 0.15 eV, and r²SCAN shows that the coarser mesh displaces its structure, that is corrected in the same way.", "caveats": ["Elemental Ni's magnetic order and energy are in doubt, since its d orbitals have several states. In our tests in HSE06, a ferromagnet of lower symmetry lay 0.05 eV per atom below the cubic one that was compared."]}, "notes": ["Elemental Ni's magnetic order and energy are in doubt, since its d orbitals have several states. In our tests in HSE06, a ferromagnet of lower symmetry lay 0.05 eV per atom below the cubic one that was compared."], "values": {"volume_Å3_per_atom": 9.28, "density_g_per_cm3": 4.25, "formation_energy_eV_per_atom": -1.505, "band_gap_eV": 5.14, "least_direct_gap_eV": 5.19, "magnetic_order": "antiferromagnetic", "net_spin_moment_μB_per_formula_unit": 0.0, "largest_atomic_spin_moment_μB": 1.72}, "structure": {"cell": {"a": 4.635, "c": 14.975}, "sites": [["Ni", "6b", 0, 0, 0], ["C", "6a", 0, 0, 0.25], ["O", "18e", 0.2768, 0, 0.25]], "relaxed_in": "B3LYP", "starting_structure": "a measured one from the Crystallography Open Database", "before_relaxation": {"space_group": "R-3c", "cell": {"a": 4.612, "c": 14.735}, "sites": [["Ni", "6b", 0, 0, 0], ["C", "6a", 0, 0, 0.25], ["O", "18e", 0.2799, 0, 0.25]]}}, "measured": ["Measured at an unlisted temperature: a = 4.612 Å and c = 14.735 Å (Pertlik, Acta Crystallographica C, 1986; COD 9007712). The relaxed volume is 2.6% larger. In the measured cell, the relaxed fractional coordinates put every atom within 0.02 Å of its measured place."], "notes_on_the_results": {"notes": ["Relaxed NiCO₃: space group R-3c, 10 atoms in the primitive cell, 9.28 Å³ per atom, 4.25 g/cm³", "Neighbours: Ni has 6 O at 2.10 Å [NiO₆ octahedron]. C has 3 O at 1.28 Å. O has 1 C at 1.28 Å and 2 Ni at 2.10 Å. The shortest Ni–Ni distance is 3.66 Å.", "Formation energy: −1.505 eV per atom, from ferromagnetic fcc Ni (space group Fm-3m), graphite (space group P6_3/mmc) and O₂ molecules.", "Magnetism: antiferromagnetic, with no net moment. Spins are opposed in all of the Ni–Ni pairs at 3.66 Å and in none at 4.63 Å. The spins form alternating (001) layers, 2.5 Å apart. The moments within atomic spheres, whose radii are about 0.4 of each atom's shortest bond and so grow with it, are Ni ±1.72 μB. r²SCAN searched the magnetic orders from seven collinear starts, and its best with opposed spins was then relaxed in B3LYP, as were parallel spins. In B3LYP it lies 5.3 meV per Ni below them. In r²SCAN itself, the best order with opposed spins lies 8.9 meV per Ni below parallel spins.", "r²SCAN had relaxed the crystal to 8.92 Å³ per atom.", "Band gap (B3LYP): 5.14 eV, indirect, from the zone-boundary point k = (0.5, 0, 0.5) to a point near k = (0.02, 0.38, 0.44). The least direct gap is 5.19 eV, at the zone-boundary point k = (0.5, 0, 0.5). On this structure r²SCAN's gap is 3.03 eV, from a point near k = (0.24, 0.16, 0.89) to a point near k = (0.02, 0.38, 0.44), and its least direct gap is 3.06 eV. Here k is in the reciprocal axes of the conventional cell."]}, "run_times": {"this_calculation": ["r²SCAN single point, 16 runs: from 4 s (10 atoms, 50 k-points, spin-polarised) to 17 s (20 atoms, 64 k-points, spin-polarised, light settings) on 4 vCPUs, summing to 2.3 min.", "r²SCAN relaxation (10 atoms, 100 k-points, spin-polarised, 6 steps): 13 s on 4 vCPUs (AMD EPYC).", "B3LYP single point, 2 runs (10 atoms, 50 k-points, spin-polarised): 10 to 21 s each on 16 vCPUs (AMD EPYC).", "PBEsol+U single point, 2 runs (10 atoms, 25 k-points, spin-polarised): 5 s each on 4 vCPUs (AMD EPYC).", "B3LYP single point, 2 runs (10 atoms, 50 k-points, spin-polarised): 24 to 28 s each on 16 vCPUs.", "B3LYP relaxation, 2 runs (10 atoms, 50 k-points, spin-polarised, 6 steps): 24 to 32 s each on 16 vCPUs.", "r²SCAN single point with band energies, 2 runs (10 atoms, 448 k-points, spin-polarised): 6 s (bands at 141 k-points) and 7 s (bands at 104 k-points) on 16 vCPUs.", "B3LYP single point with band energies (10 atoms, 4×4×4 k-mesh, bands at 4 k-points, spin-polarised): 13 s on 16 vCPUs (AMD EPYC).", "Together these used 55 vCPU-minutes."]}}